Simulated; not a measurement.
{"formula": "ZnCoPuO6", "space_group": "P-31c", "property": "electric field gradients and quadrupole couplings", "method": {"name": "r²SCAN+U (U = 2.3 eV on Co and 1 eV on Pu)", "program": "dft", "known_error": "In our tests on 74 crystals, none a known magnet or with a U, 83 quadrupole couplings lay typically 10% from the measured ones, but small ones can be far off, and in four salts with nearly degenerate d orbitals Fe's Mössbauer splittings were mostly 1.6 to 3 times too large."}, "notes": ["The gradients are for atoms at rest. Vzz is the tensor's principal value of largest size. A coupling is the size of eQVzz/h, for the isotope's tabulated quadrupole moment Q (Stone, IAEA, INDC(NDS)-0833, 2021).", "Spin–orbit coupling is left out, which can move the gradients at and beside Pu. In our tests it moved some heavy elements' by next to nothing, and Bi's in Bi₂Se₃ by over half.", "The gradients are those of the magnetic state, whose order, uneven filling of the orbitals or slight distortion can give a site a gradient or an asymmetry that the structure's symmetry forbids. Where it makes a site's atoms differ, the largest is given. An NQR line leaves out the hyperfine field of that order, which would split it.", "The remaining notes are on the crystal's structure and ground state.", "With spin–orbit coupling a gap in r²SCAN+U is usually too narrow, so it needn't be nearer the real one than the gap without.", "r²SCAN+U can choose the wrong magnetic order, or give one to a crystal that really has none."], "caution": "The crystal's structure or ground state is in some doubt; see the notes after the results.", "values": {"sites": {"Zn": {"Vzz_1e21_V_per_m2": -0.63, "asymmetry": 0.0, "isotope": "67Zn", "quadrupole_coupling_size_MHz": 1.87, "highest_NQR_line_MHz": 0.561}, "Co": {"Vzz_1e21_V_per_m2": -2.74, "asymmetry": 0.0, "Vzz_axis": "along c", "isotope": "59Co", "quadrupole_coupling_size_MHz": 27.8, "highest_NQR_line_MHz": 5.96}, "Pu": {"Vzz_1e21_V_per_m2": null}, "O": {"Vzz_1e21_V_per_m2": -7.88, "asymmetry": 0.32, "isotope": "17O", "quadrupole_coupling_size_MHz": 4.88, "highest_NQR_line_MHz": 1.44}}}, "structure": {"cell": {"a": 5.013, "c": 9.06}, "sites": [["Zn", "2b", 0, 0, 0], ["Co", "2c", "1/3", "2/3", 0.25], ["Pu", "2d", "2/3", "1/3", 0.25], ["O", "12i", 0.0153, 0.3532, 0.1326]], "relaxed_in": "r²SCAN+U (U = 2.3 eV on Co and 1 eV on Pu)", "starting_structure": "a calculated one from the Alexandria database"}, "ground_state": {"method": "r²SCAN+U", "program": "dft", "energy_above_hull_meV_per_atom": 213, "magnetic_order": "ferromagnetic", "kind_of_order_is_decided_in_this_method": false}, "notes_on_the_results": {"notes": ["In 10²¹ V/m², Vzz comes out as +18.9 (asymmetry 0.00) at Pu. That isn't given as a value, since the f shell may be partly filled, and this calculation can't be relied on for which of its orbitals are filled.", "By Löwdin's projections, Co's d orbitals hold 7.27 electrons, and dxy + dx²−y² − (dxz + dyz)/2 − dz² is −0.07, with z along the axis of Vzz. These counts move charge from anions to cations, so they compare only between sites with like neighbours, and to about 0.03 electron. A positive imbalance makes Vzz more positive, but uneven p orbitals, which aren't counted, often outweigh it.", "The remaining notes are on the crystal's structure and ground state.", "The ground state's moments on plutonium are the spins alone, without the orbital moments that spin–orbit coupling brings. The real moments on plutonium, and their order, may be quite different, or they may vanish.", "The magnetic order is undecided, since the lowest states are too close to rank with confidence.", "The gap depends on the order: in r²SCAN+U and on the same k-points, another state, with opposed spins and no net moment, has a gap that is 0.09 eV wider.", "The electrons with a U may settle in several states, and this is the lowest that a search found in this cell."]}, "run_times": {"this_property": ["r²SCAN+U single point with electric field gradients (18 atoms, 256 k-points, spin-polarised): 37 s on 16 vCPUs (Intel Xeon).", "r²SCAN+U single point (18 atoms, 256 k-points, spin-polarised): 33 s on 16 vCPUs (Intel Xeon).", "Together these used 19 vCPU-minutes."]}}